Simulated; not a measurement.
{"formula": "VMnRuAl", "space_group": "P4mm", "property": "plasma frequency and Fermi velocity", "method": {"name": "r²SCAN", "program": "The DFT code and BoltzTraP2 26.3.1", "known_error": "In our tests on 28 metals, its plasma frequencies missed the measured ones by 13% in the median and were mostly too high, most of all in the magnets Fe and FeSn, at 1.7 and 2.6 times the measured."}, "notes": ["BoltzTraP2 interpolated the bands from 792 irreducible k-points. The sums over the Fermi surface are at 300 K, without spin–orbit coupling. The plasma frequency is Drude's, unscreened. All electrons are taken to have one mean free path λ, which isn't calculated. Correlations that make electrons heavier are left out.", "These are the figures of the magnetic order that is given, and can change much with that order.", "The remaining notes are on the crystal's structure and ground state.", "r²SCAN can give a metal moments that are too large, or that the real one lacks, and can choose the wrong order."], "structure": {"cell": {"a": 3.071, "c": 5.747}, "sites": [["V", "1a", 0, 0, 0], ["Mn", "1b", 0.5, 0.5, 0.2348], ["Ru", "1b", 0.5, 0.5, 0.7387], ["Al", "1a", 0, 0, 0.5006]], "relaxed_in": "r²SCAN", "starting_structure": "a calculated one from the Alexandria database"}, "values": {"plasma_frequency_eV": 3.33, "rms_fermi_velocity_1e5_m_per_s": 2.65, "resistivity_times_mean_free_path_1e-16_ohm_m2": 15.1, "lowest_plasma_frequency_eV": 1.59, "highest_plasma_frequency_eV": 3.92, "resistivity_times_mean_free_path_along_best_axis_1e-16_ohm_m2": 11.3, "resistivity_times_mean_free_path_along_worst_axis_1e-16_ohm_m2": 47.0, "spin_polarisation_of_current_percent": 41}, "ground_state": {"method": "r²SCAN", "program": "dft", "energy_above_hull_meV_per_atom": 112, "magnetic_order": "ferrimagnetic"}, "notes_on_the_results": {"notes": ["The plasma frequency is 3.92 eV in the ab plane and 1.59 along c, with a root mean square of 3.33.", "The resistivity times λ is 11.3 × 10⁻¹⁶ Ω m² in the ab plane and 47.0 along c, with a harmonic mean of 15.1.", "The mean plasma frequency is 2.79 eV for the majority spin and 1.81 eV for the minority spin, which add in squares. In these sums the two spins have 0.15 and 0.66 states per eV and atom, with root-mean-square velocities of 5.14 and 1.60 × 10⁵ m/s. With one relaxation time, the current's spin polarisation is 41%, in favour of the majority spin."]}, "run_times": {"this_property": ["r²SCAN single point with band energies (4 atoms, 3,600 k-points, bands at 135 k-points, spin-polarised): 60 s on 4 vCPUs (Intel Xeon).", "r²SCAN single point with band energies, 4 runs (4 atoms, 3,600 k-points, spin-polarised): from 14 s (bands at 324 k-points) to 32 s (bands at 320 k-points) on 16 vCPUs (Intel Xeon), summing to 92 s.", "BoltzTraP2, band interpolation and Boltzmann transport, 3 runs (4 atoms, 8 bands): from 6 s (135 irreducible k-points) to 8 s (792 irreducible k-points) on 4 vCPUs (AMD EPYC), summing to 21 s.", "Together these used 30 vCPU-minutes."]}}